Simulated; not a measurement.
{"formula": "BaLa2Ni", "space_group": "R-3m", "property": "a calculation that gave no result", "of": {"calculation": "magnetocrystalline anisotropy", "settings": {"functional": "r2SCAN", "self-consistent": false}}, "method": {"name": "magnetocrystalline anisotropy, for the crystal as relaxed in r²SCAN", "program": "dft"}, "caution": "The crystal's structure or ground state is in some doubt; see the notes after the results.", "structure": {"cell": {"a": 4.206, "c": 30.55}, "sites": [["Ba", "3a", 0, 0, 0], ["La", "6c", 0, 0, 0.2153], ["Ni", "3b", 0, 0, 0.5]], "relaxed_in": "r²SCAN", "starting_structure": "a calculated one from the Alexandria database"}, "ground_state": {"method": "r²SCAN", "program": "dft", "energy_above_hull_meV_per_atom": 104, "magnetic_order": "ferromagnetic", "kind_of_order_is_decided_in_this_method": false}, "notes_on_the_results": {"notes": ["The anisotropy is not settled, since the spins' response to spin–orbit coupling could not be solved.", "The remaining notes are on the crystal's structure and ground state.", "The magnetic order is undecided, since a rougher run with opposed spins, which are slight within the atomic spheres, ended near or below parallel spins and wasn't followed up. DFT often gives a metal weak moments that the real one lacks, so this one's may not be real."]}, "run_times": {"this_calculation": ["r²SCAN single point with force-theorem magnetic anisotropy, stopped by an error, 2 runs (4 atoms, 392 k-points, spin-polarised): 67 to 82 s each on 16 vCPUs (Intel Xeon)."]}}